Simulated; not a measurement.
{"formula": "Au3Sb2", "space_group": "R-3m", "property": "Mössbauer parameters", "of": {"nucleus": "121Sb"}, "method": {"name": "r²SCAN", "program": "dft", "known_error": "In our tests its isomer shifts missed 16 measured ones by 0.5 mm/s on average, and its quadrupole couplings missed 83 measured ones of various elements, three of them Sb's, by 10% in the median."}, "notes": ["The parameters are for atoms at rest. Velocities are for the γ ray of 37.13 keV. The coupling is eQVzz, for the ground level's tabulated quadrupole moment Q of −543 mb (Stone, IAEA, INDC(NDS)-0833, 2021).", "The isomer shift is against InSb, from the density at the nucleus by a straight line that is fitted to the measured shifts of 16 sites. In our tests that line put InSb itself at +0.47 mm/s, and not at zero. How well it ranks similar crystals hasn't been tested.", "Spin–orbit coupling is left out, which can move the gradients at and beside Au and Sb. In our tests it moved some heavy elements' by next to nothing, and Bi's in Bi₂Se₃ by over half."], "caution": "Some of these results are doubtful; see the notes after them.", "values": {"sites": {"Sb": {"isomer_shift_mm_per_s": -2.11, "quadrupole_coupling_mm_per_s": 0.88, "Vzz_1e21_V_per_m2": -2.0, "asymmetry": 0, "Vzz_axis": "along c"}}}, "structure": {"cell": {"a": 4.027, "c": 23.973}, "sites": [["Au", "3a", 0, 0, 0], ["Au", "6c", 0, 0, 0.1987], ["Sb", "6c", 0, 0, 0.4038]], "relaxed_in": "r²SCAN", "starting_structure": "a calculated one from the Alexandria database"}, "ground_state": {"method": "r²SCAN", "program": "dft", "energy_above_hull_meV_per_atom": 33, "magnetic_order": "none"}, "notes_on_the_results": {"notes": ["At Sb, a coarser mesh of k-points changes the quadrupole coupling by 0.21 mm/s.", "By Löwdin's projections, Sb's valence shell holds 1.86 s and 3.40 p electrons, of which the p orbital along the axis of Vzz holds 1.16 electrons, and the two across it 1.12 each on average. These counts move charge from anions to cations, so they compare only between sites with like neighbours, and to about 0.03 electron. In our tests an imbalance of under 0.2 electron followed the gradient poorly. In a few test crystals an s electron was worth about −19 mm/s of shift, and a p electron +1."]}, "run_times": {"this_property": ["r²SCAN single point with electric field gradients (5 atoms, 4,000 k-points): 12 s on 16 vCPUs (AMD EPYC).", "r²SCAN single point with electric field gradients (5 atoms, 2,048 k-points): 17 s on 4 vCPUs (Intel Xeon).", "r²SCAN single point (5 atoms, 864 k-points): 18 s on 4 vCPUs (AMD EPYC).", "Together these used 5.5 vCPU-minutes."]}}